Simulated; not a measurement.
{"formula": "RbVP2S7", "space_group": "C2", "property": "piezoelectric response", "method": {"name": "r²SCAN+rVV10, from the Berry phases and stresses of strained cells, the Born charges and the vibrations at Γ, at 0 K, with those charges from Berry phases, and with the electronic permittivity in HSE06, in its magnetic order", "program": "dft", "known_error": "In our tests of r²SCAN on three crystals like wurtzite, d₃₃ was 2 to 20% from the measured one, and a soft crystal's coefficients, or those whose electrons' and atoms' parts largely cancel, can be much further off; none of those tests was on a magnet."}, "notes": ["Perturbation theory here doesn't take r²SCAN with spin, so the electronic permittivity, on which k² and g rest in part, is HSE06's. In our tests HSE06's electronic permittivity was 5% below the measured one in MnO, and 7 to 25% below PBEsol+U's in four oxides.", "The coefficients are the independent ones of one domain, in Voigt's notation, with x along a and y in the plane of a and b. e is for a held strain, and d for a free crystal. Both change sign in the inverted crystal.", "The remaining notes are on the crystal's structure and ground state.", "Without a U, the gap in r²SCAN+rVV10 of a compound with moments on an open d shell can be several times too narrow.", "r²SCAN+rVV10 can choose the wrong magnetic order, or give one to a crystal that really has none."], "caution": "Some of these results are doubtful; see the notes after them.", "values": {"largest_longitudinal_e_C_per_m2": 0.34, "largest_longitudinal_d_pC_per_N": 8.1, "largest_shear_d_pC_per_N": 19.9, "size_of_hydrostatic_d_pC_per_N": 1.7, "largest_longitudinal_g_mV_m_per_N": 72.5, "largest_thickness_coupling_k2_percent": 1.4, "largest_shear_thickness_coupling_k2_percent": 6.0, "largest_clamped_film_e31f_C_per_m2": 0.39, "largest_harvesting_figure_GPa": 1.3, "e_C_per_m2": {"e14": 0.07, "e16": -0.42, "e21": 0.02, "e22": -0.07, "e23": -0.03, "e25": 0.06, "e34": 0.06, "e36": -0.01}, "d_pC_per_N": null, "elastic_constants_GPa": {"C11": 82.1, "C12": 15.9, "C13": 11.5, "C22": 53.5, "C23": 7.8, "C33": 29.4, "C44": 6.1, "C55": 10.0, "C66": 21.3, "C15": 3.5, "C25": -3.5, "C35": 0.3, "C46": -0.9}}, "structure": {"cell": {"a": 8.589, "b": 9.572, "c": 6.431, "beta": 97.83}, "sites": [["Rb", "2a", 0, 0, 0], ["V", "2b", 0, 0.3837, 0.5], ["P", "4c", 0.198, 0.7398, 0.5851], ["S", "2b", 0, 0.875, 0.5], ["S", "4c", 0.1322, 0.5672, 0.7286], ["S", "4c", 0.1602, 0.3589, 0.2116], ["S", "4c", 0.1915, 0.221, 0.6732]], "relaxed_in": "r²SCAN+rVV10", "starting_structure": "a calculated one from the Materials Project"}, "ground_state": {"method": "r²SCAN+rVV10", "program": "dft", "energy_above_hull_meV_per_atom": 0, "magnetic_order": "antiferromagnetic"}, "notes_on_the_results": {"notes": ["Strain coefficients, for a free crystal, as calculated but too unsure to count: d₁₄ = 7.9, d₁₆ = −19.5, d₂₁ = 0.4, d₂₂ = −0.9, d₂₃ = −1.1, d₂₅ = 5.7, d₃₄ = 9.9 and d₃₆ = −0.2 pC/N.", "The longitudinal e is largest in size along (x, y, z) = (0.79, 0.60, −0.10), at −0.34 C/m². Of that, −0.01 comes from the electrons with the atoms held, and −0.33 from the atoms' shifts.", "A plate's most nearly longitudinal thickness vibration has a coupling k² of up to 1.4%, with the plate's normal along (x, y, z) = (−0.69, −0.69, 0.23). Along it, the static permittivity with the cell held is 11.5, and the stiffness against stretching is 60 GPa. A shear thickness vibration's k² is up to 6.0%, with the normal along (x, y, z) = (−0.99, 0.00, 0.13). Its motion is along (x, y, z) = (0.00, 1.00, 0.00), with an e of 0.42 C/m² in size and a stiffness at zero field of 21.3 GPa. The static permittivity along that normal is 14.6.", "In a film that its substrate holds in the plane, the transverse coefficient e₃₁,f, which is the charge on its faces for a stretch in the plane, is up to 0.39 C/m² in size, with the film's normal along (x, y, z) = (0.80, 0.61, 0.00). With that normal, e₃₁,f is +0.39 C/m² for a stretch along (x, y, z) = (−0.60, 0.79, 0.09), against +0.02 for one across that. Of the +0.39, +0.08 comes from the electrons with the atoms held, and +0.31 from the atoms' shifts. The harvesting figure e₃₁,f²/ε is up to 1.3 GPa, with the normal along (x, y, z) = (0.76, 0.65, −0.06), where e₃₁,f is 0.38 C/m² in size and the film's relative permittivity is 12.7.", "The strain coefficients d are too unsure to count one by one, since together they would change by more than a quarter with C₁₁, C₂₂, … C₆₆ each 1 GPa stiffer and the vibrations stiffer by their likely error. Most of that change comes from the vibrations, the lowest of which is at 24 cm⁻¹. The largest longitudinal d is less sensitive, and is 8.1 pC/N in size, with the field along (x, y, z) = (−0.79, 0.59, 0.18). A plate's largest voltage coefficient g is less sensitive, and is 72.5 mV m/N in size, with the field along (x, y, z) = (−0.72, 0.65, 0.25). The largest shear coefficient is less sensitive, and is 19.9 pC/N in size, with the field along (x, y, z) = (−0.99, 0.00, 0.13). The hydrostatic coefficient, which is the polarisation that an equal pressure on all sides gives, is less sensitive, and is 1.7 pC/N in size. The least principal strain coefficient for a field along the polar axis is too unsure to count as a result, since a small error in the forces would change it by more than a quarter.", "Those oversensitive figures came out as follows: the least principal strain coefficient −2.6 pC/N.", "A comparison in PBEsol, with a U of 2.4 eV on V, without dispersion forces, on the crystal relaxed again, gave no result. A small error in the forces would change the coefficients e by more than a quarter, mostly through the vibration at 14 cm⁻¹. That vibration's kinetic energy is 61% S and 34% Rb. That relaxation, and any run in PBEsol with phonons or Berry phases, count in this record's times, but not in its values."]}, "run_times": {"this_property": ["r²SCAN+rVV10 finite-difference Γ-point phonons with their ground state, 2 runs (22 atoms, spin-polarised): 12 min (54 k-points) and 36 min (168 k-points) on 16 vCPUs (AMD EPYC).", "r²SCAN+rVV10 single point with Berry-phase polarisation, 43 runs (22 atoms, spin-polarised): from 36 s to 90 s (both of those: 120 k-points) on 16 vCPUs, summing to 48 min.", "HSE06 single point (22 atoms, 20 k-points, spin-polarised): 56 s on 16 vCPUs (AMD EPYC).", "HSE06 DFPT permittivity and Born charges with their ground state (22 atoms, 20 k-points, further k-points of its own for the field's response, spin-polarised): 10 min on 32 vCPUs (AMD EPYC).", "PBEsol+U single point, 4 runs (22 atoms, spin-polarised): from 12 s (12 k-points, light settings) to 19 s (20 k-points) on 4 vCPUs (AMD EPYC), summing to 66 s.", "PBEsol+U single point (22 atoms, 84 k-points, spin-polarised): 17 s on 16 vCPUs (AMD EPYC).", "PBEsol+U search for the lowest filling of the orbitals, 2 runs (22 atoms, 6 k-points, spin-polarised, light settings): 10 to 35 s each on 4 vCPUs (AMD EPYC).", "PBEsol+U relaxation (22 atoms, 20 k-points, spin-polarised, 7 steps): 18 s on 16 vCPUs (AMD EPYC).", "PBEsol+U single point with band energies, 2 runs (22 atoms, 84 k-points, spin-polarised): 16 s (bands at 16 k-points) and 35 s (bands at 57 k-points) on 16 vCPUs (AMD EPYC).", "PBEsol+U DFPT Γ-point phonons, permittivity and Born charges with their ground state (22 atoms, 54 k-points, further k-points of its own for the field's response, spin-polarised): 5.2 min on 16 vCPUs (AMD EPYC).", "PBEsol+U DFPT Γ-point phonons with their ground state (22 atoms, 168 k-points, spin-polarised): 8.0 min on 16 vCPUs (AMD EPYC).", "PBEsol+U single point with Berry-phase polarisation, 9 runs (22 atoms, 80 k-points, spin-polarised): 20 to 30 s each on 16 vCPUs (AMD EPYC), summing to 3.5 min.", "Together these used 36 vCPU-hours."]}}